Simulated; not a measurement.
{"formula": "C11H16BrClNOPt", "space_group": "P-1", "property": "orbital make-up of the electronic states", "method": {"name": "r²SCAN+rVV10, with Löwdin's projections of the states", "program": "our DFT code", "known_error": "In our tests on 61 crystals, our DFT code and VASP agreed within 0.05 eV on a centre and 1 point on a share nine times in ten, but another choice of orbitals often changes a share by 10 to 60% of itself, and typically moves a centre by 0.1 eV, or by 0.3 for an early metal's d and 0.7 for a metal's p."}, "notes": ["Our DFT code projects the states on free atoms' orbitals, made orthogonal by Löwdin's method, and our own script averages over energy, so counts and shares are approximate.", "A shell's centre is the mean energy of the middle 80% of its filled states, over all its element's atoms, and its marks are the means around their 10% and 90% points. Its count includes its share of the bonds, so a formally empty shell has one too.", "Energies are from the valence-band top, and states are counted down to −12 eV. A shell may have gaps between its marks, so its centre is a mean and needn't be a level. Weight in a distant band can pull a mark far out, and the centre too.", "The shares of the highest filled and the lowest empty state are means over any states that are degenerate with them. Those within 0.3 eV can differ, since a flatter band nearby can outweigh that state.", "The rest of the states lies in shells that aren't named, such as most elements' outer s, or in no orbital, as between the atoms. Most metals' empty p shells aren't projected on, so their neighbours' counts and shares take in part of that weight.", "These states are calculated without spin–orbit coupling, which would split Br 4p and Pt 5d.", "The remaining notes are on the crystal's structure and ground state.", "In a crystal of molecules, the gap in r²SCAN+rVV10 was typically 35 to 45% narrower than by G₀W₀ in our tests.", "With spin–orbit coupling a gap in r²SCAN+rVV10 is usually too narrow, so it needn't be nearer the real one than the gap without."], "caution": "Some of these results are doubtful; see the notes after them.", "structure": {"cell": {"a": 8.252, "b": 8.35, "c": 10.678, "alpha": 102.68, "beta": 92.36, "gamma": 114.28}, "sites": [["N", "2i", 0.2192, 0.0844, 0.343], ["H", "2i", 0.0439, 0.7091, 0.5598], ["H", "2i", 0.0679, 0.7101, 0.7966], ["H", "2i", 0.1027, 0.1556, 0.062], ["H", "2i", 0.1437, 0.1599, 0.5204], ["H", "2i", 0.1345, 0.517, 0.9196], ["H", "2i", 0.1524, 0.224, 0.8659], ["H", "2i", 0.1851, 0.4761, 0.0682], ["H", "2i", 0.2342, 0.5739, 0.5288], ["H", "2i", 0.2783, 0.4198, 0.721], ["H", "2i", 0.3068, 0.1225, 0.6783], ["H", "2i", 0.3387, 0.769, 0.6634], ["H", "2i", 0.3563, 0.6295, 1.0038], ["H", "2i", 0.3624, 0.3175, 0.9648], ["H", "2i", 0.4447, 0.623, 0.6119], ["H", "2i", 0.4903, 0.5284, 0.819], ["H", "2i", 0.4752, 0.7581, 0.2293], ["Pt", "2i", 0.3514, 0.9473, 0.4251], ["C", "2i", 0.0117, 0.2318, 0.2428], ["C", "2i", 0.0244, 0.2333, 0.3731], ["C", "2i", 0.1057, 0.1576, 0.1636], ["C", "2i", 0.1293, 0.1598, 0.4192], ["C", "2i", 0.207, 0.086, 0.2184], ["C", "2i", 0.2355, 0.5004, 0.9779], ["C", "2i", 0.2774, 0.3487, 0.9016], ["C", "2i", 0.3624, 0.6848, 0.5795], ["C", "2i", 0.3694, 0.399, 0.7861], ["C", "2i", 0.4224, 0.2563, 0.712], ["C", "2i", 0.4546, 0.7936, 0.4872], ["O", "2i", 0.4959, 0.3155, 0.6015], ["Br", "2i", 0.3343, 0.9844, 0.1095], ["Cl", "2i", 0.0947, 0.6796, 0.3138]], "relaxed_in": "r²SCAN+rVV10", "starting_structure": "a measured one from the Crystallography Open Database"}, "values": {"filled_shells": {"N 2p": {"electrons_per_atom": 3.5, "centre_eV": -5.86, "lower_mark_eV": -10.9, "upper_mark_eV": -2.3}, "H 1s": {"electrons_per_atom": 0.7, "centre_eV": -5.43, "lower_mark_eV": -10.1, "upper_mark_eV": -2.6}, "Pt 5d": {"electrons_per_atom": 8.6, "centre_eV": -1.82, "lower_mark_eV": -5.6, "upper_mark_eV": -0.2}, "C 2p": {"electrons_per_atom": 2.9, "centre_eV": -5.2, "lower_mark_eV": -9.3, "upper_mark_eV": -2.3}, "O 2p": {"electrons_per_atom": 4.3, "centre_eV": -4.56, "lower_mark_eV": -9.2, "upper_mark_eV": -1.1}, "Br 4p": {"electrons_per_atom": 5.0, "centre_eV": -3.18, "lower_mark_eV": -6.5, "upper_mark_eV": -1.6}, "Cl 3p": {"electrons_per_atom": 5.6, "centre_eV": -1.84, "lower_mark_eV": -3.8, "upper_mark_eV": -0.5}}, "shares_within_0.3_eV_of_the_valence_band_top_percent": {"Pt 5d": 47, "Cl 3p": 21, "O 2p": 12, "C 2p": 10, "H 1s": 3, "N 2p": 3, "the rest": 3}, "shares_within_0.3_eV_of_the_conduction_band_bottom_percent": {"C 2p": 63, "N 2p": 20, "Pt 5d": 3, "Cl 3p": 2, "Br 4p": 2, "H 1s": 1, "O 2p": 1, "the rest": 7}, "shares_of_the_highest_filled_state_percent": {"Pt 5d": 65, "Cl 3p": 28, "C 2p": 3, "O 2p": 1, "H 1s": 1, "the rest": 1}, "shares_of_the_lowest_empty_state_percent": {"C 2p": 58, "N 2p": 14, "Pt 5d": 6, "Cl 3p": 3, "O 2p": 3, "Br 4p": 2, "H 1s": 2, "the rest": 11}}, "ground_state": {"method": "r²SCAN+rVV10", "program": "our DFT code", "energy_above_hull_meV_per_atom": 197, "magnetic_order": "none"}, "notes_on_the_results": {"notes": ["What a shell has below the lowest energy that is counted, as in the 2s bands of N, O and F, is left out, so its count can be short. That limit may run through a band here, so the marks and centres of N 2p and H 1s may depend on it."]}, "run_times": {"this_property": ["Our DFT code, r²SCAN+rVV10 single point with density of states (64 atoms, 48 k-points, 384-point k-mesh for the density of states): 1.9 min on 16 vCPUs (AMD EPYC)."]}}